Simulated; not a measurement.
{"formula": "Fe3Pt", "space_group": "Pm-3m", "property": "relaxed structure and ground state", "method": {"name": "AM05", "program": "VASP 6.6.1", "in_general": "The crystal is relaxed with density functional theory in VASP, a plane-wave PAW code, using AM05, a GGA functional, with spin. DFT starts from a learned potential's guess (PET-MAD or PET-OMat) where that lies near the starting structure, and from the starting structure too where the guess goes far. A few collinear magnetic orders are tried wherever a moment survives, and the relaxation keeps the starting symmetry unless such an order lowers it. All this is at 0 K, for perfectly ordered crystals, without zero-point energy, spin–orbit coupling, a Hubbard U or long-range dispersion forces. VASP gives the energies, forces and stresses, and our own optimiser moves the atoms and the cell, with the stress corrected for the finite cutoff."}, "structure": {"cell": {"a": 3.623}, "sites": [["Fe", "3c", 0, 0.5, 0.5], ["Pt", "1a", 0, 0, 0]], "relaxed_in": "AM05", "starting_structure": "a measured one from the Crystallography Open Database", "before_relaxation": {"space_group": "Pm-3m", "cell": {"a": 3.73}, "sites": [["Fe", "3c", 0, 0.5, 0.5], ["Pt", "1a", 0, 0, 0]]}}, "values": {"volume_Å3_per_atom": 11.89, "density_g_per_cm3": 12.66, "formation_energy_eV_per_atom": -0.008, "band_gap_eV": 0.0, "magnetic_order": "antiferromagnetic", "net_spin_moment_μB_per_formula_unit": 0.0, "largest_atomic_spin_moment_μB": 2.13}, "measured": ["Measured at an unlisted temperature: a = 3.730 Å (Buschow et al., Journal of Magnetism and Magnetic Materials 38, 1, 1983; COD 1523353). The relaxed volume is 8.4% smaller."], "notes_on_the_results": {"notes": ["Relaxed Fe₃Pt: space group Pm-3m, 4 atoms in the primitive cell, 11.89 Å³ per atom, 12.66 g/cm³", "Neighbours: Fe has 8 Fe at 2.56 Å and 4 Pt at 2.56 Å [cuboctahedron]. Pt has 12 Fe at 2.56 Å [cuboctahedron]. The shortest Pt–Pt distance is 3.62 Å.", "Formation energy: −0.008 eV per atom, from hcp Fe (space group P6_3/mmc, antiferromagnetic in AM05, unlike the real metal; AM05 puts this form 46 meV per atom lower than bcc Fe) and fcc Pt (space group Fm-3m).", "Magnetism: undecided, since the lowest states are too close to rank with confidence. One has a net moment of 8.2 μB per formula unit, and the results here are for another, which is antiferromagnetic, with no net moment. Spins are opposed in 1/3 of the Fe–Fe pairs at 2.56 Å and in 1/3 at 3.62 Å. The spins form (100) layers 1.8 Å apart, two up and two down. The moments within atomic spheres, whose radii are about 0.4 of each atom's shortest bond and so grow with it, are Fe ±2.13, Pt ±0.04 μB.", "This is the lowest state found from nine collinear starts. On the structure relaxed from parallel spins, rougher runs with fewer k-points give the states these energies in meV per Fe, by the share of Fe–Fe pairs that are opposed: parallel (2.6 μB on Fe), 0; this order (1/3 at 2.59 Å and 1/3 at 3.67 Å), +2.2; 2/3 at 2.59 Å and 1/3 at 3.67 Å, +30; 1/4 at 2.59 Å and half at 3.67 Å, +30. With each relaxed and with the full k-points, this state lies 4.4 meV per Fe below parallel spins. The list leaves out further states, from +38 up.", "This order strains the crystal by up to 0.6% and shifts atoms by up to 0.01 Å, which is averaged out in the structure above.", "Band gap (AM05): none, so it is a metal. The density of states at the Fermi level, averaged over about 0.1 eV, is 1.41 per eV per atom."]}, "run_times": {"this_calculation": ["VASP, AM05 single point, 12 runs: from 14 s (4 atoms, 500 k-points, light settings) to 10 min (8 atoms, 1,000 k-points, spin-polarised) on 16 vCPUs, summing to 22 min.", "VASP, AM05 single point (16 atoms, 108 k-points, spin-polarised, light settings): 2.9 min on 32 vCPUs (AMD EPYC).", "The learned potential PET-OMat, finite-difference Hessian to precondition DFT's relaxation, 5 runs: from 8 s (4 atoms) to 8 s (8 atoms) on 4 vCPUs (AMD EPYC), summing to 40 s.", "VASP, AM05 relaxation, 5 runs: from 83 s (4 atoms, 500 k-points, 5 steps) to 13 min (8 atoms, 192 k-points, spin-polarised, 5 steps) on 16 vCPUs, summing to 31 min.", "VASP, AM05 single point with band energies (8 atoms, 1,000 k-points, bands at 126 k-points, spin-polarised): 9.2 min on 16 vCPUs (AMD EPYC).", "Together these used 18 vCPU-hours."]}}